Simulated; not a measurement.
{"formula": "Hf2ZrNb", "space_group": "P4/mmm", "property": "magnetic ground state among collinear orders", "method": {"name": "r²SCAN", "program": "dft", "known_error": "On metals with no moment on V to Ni or in an f shell in our tests, it told rightly whether a magnet has a net moment or is an antiferromagnet in 4 of 7, gave moments to 7 of 18 that have no magnetic order, and made weak magnets' moments several times too large. Its competing phases and elements may have used any of our builds. Put on one zero, their energies agreed within 0.13 meV per atom in nine of ten, but about one magnetic run in fifty ended in another state."}, "notes": ["The moments are spins alone, and a site's is that within a sphere whose radius is about 0.4 of its atom's shortest bond.", "The values with spin–orbit coupling rest on a further run, with no atom moved and the spins started along c. All the others leave it out."], "caution": "Some of these results are doubtful; see the notes after them.", "values": {"magnetic_order": "antiferromagnetic", "kind_of_order_is_decided_in_this_method": false, "net_moment_μB_per_formula_unit": 0.0, "site_moments_μB": {"Zr": [0.27, -0.27], "Nb": [0.41, -0.41]}, "with_spin_orbit": {"sizes_of_spin_moments_μB": {"Zr": 0.23, "Nb": 0.38}}, "without_it_on_the_same_k_points": {"sizes_of_spin_moments_μB": {"Zr": 0.24, "Nb": 0.38}}, "list_of_orders": [{"order": "the ground state's order (spins opposed in all of the Zr–Zr pairs at 3.45 Å)", "energy_meV_per_magnetic_atom": -0.7}, {"order": "no moments", "energy_meV_per_magnetic_atom": 0}]}, "structure": {"cell": {"a": 3.472, "c": 7.114}, "sites": [["Hf", "2g", 0, 0, 0.2784], ["Zr", "1c", 0.5, 0.5, 0], ["Nb", "1d", 0.5, 0.5, 0.5]], "relaxed_in": "r²SCAN", "starting_structure": "a calculated one from the Alexandria database"}, "ground_state": {"method": "r²SCAN", "program": "dft", "energy_above_hull_meV_per_atom": 126}, "notes_on_the_results": {"notes": ["By their coarse meshes of k-points, the list's energies can be several meV off.", "The magnetic order is undecided, since the lowest states are too close to rank with confidence. The values are for one of them. Spins are opposed in all of the Nb–Nb pairs at 3.47 Å and in all of the Zr–Zr pairs at 3.47 Å. The spins form alternating (112) layers, 2.0 Å apart. DFT often gives a metal weak moments that the real one lacks, so this one's may not be real.", "This is the lowest state found from 11 collinear starts. The list's distances and energies, per Zr or Nb atom, are from rougher runs with fewer k-points, on the structure relaxed from parallel spins. With the two compared states relaxed and with the full k-points, this state lies 1.3 meV per Zr or Nb atom below the state without moments."]}}